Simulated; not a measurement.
{"series": "A free film of Hf0.5Zr0.5O2 with faces that come from the fluorite cube's {111}, 8 layers of cations thick, at its crystal's own lattice, bare", "what_changes": "the phase and its face", "about": "These values are gathered from the members' own records, and the series may have further members that aren't given here. A pair of members is compared in the methods that have both. The methods disagree on it if two put it in opposite orders, each by more than any stated margin, and it's otherwise too close to tell if one is within that margin. Signs are counted likewise. A percentage is null where the mean size is within the margin. Agreement between methods doesn't show that they're right.", "quantities": [{"quantity": "the mean surface energy of its two faces, in J/m²", "methods_and_checks": ["Single points, in VASP unless another code is named, on r²SCAN+rVV10 structures that the learned potential PET-MAD searched, at 0 K with static nuclei. One-shot HSE06 is HSE06's energy and levels on r²SCAN+rVV10's orbitals, without self-consistency. r²SCAN+rVV10's bare surface energies, as means over Wulff shapes, against 17 measured on oxides, nearly all by calorimetry on powders: 28% off on average (our mark is 25%), and 7 are too large in size; the changes between them are 79% off (mark 50%), and 37 of 49 go the right way. This missed our marks. The measurements disagree too: monoclinic ZrO2 has 3.45 J/m² by its heat of solution (Radha et al., 2009), and 1.93 by that of adsorbing water (Drazin and Castro, 2015). r²SCAN+rVV10's shifts of the outer atoms, against 18 from diffraction on TiO2, Al2O3, MgO and ZnO: 64% off on average (our mark is 40%), and 12 are too large in size; 16 of 18 have the right sign. This missed our marks. A search with twice the effort, from another seed, found a lower form, by over 0.02 J/m², in 0 of 40 bare films that keep their phase. The largest gain was 0.00 J/m², or 0% of their mean surface energy. The records give the forms so found, but a film with no such start may have missed as much."], "members": [{"member": "monoclinic (P2₁/c), (-111)", "r²SCAN+rVV10": 1.428, "r²SCAN": 1.195, "PBEsol": 1.125, "LDA": 1.34, "one-shot HSE06": 1.08}, {"member": "monoclinic (P2₁/c), (111)", "r²SCAN+rVV10": 1.644, "r²SCAN": 1.409, "PBEsol": 1.34, "LDA": 1.582, "one-shot HSE06": 1.294}, {"member": "non-polar orthorhombic (Pbcn), (111)", "note": "A film that we count as having left this phase is 0.50 J/m² lower in r²SCAN+rVV10. A triplet of the film was tried, and didn't converge. Any faces with which it leaves its phase are passed over, so its faces needn't be those that it has at other thicknesses.", "r²SCAN+rVV10": 1.615, "r²SCAN": 1.401, "PBEsol": 1.301, "LDA": 1.508, "one-shot HSE06": 1.285}, {"member": "polar orthorhombic (Pca2₁), (111)", "note": "Its faces have over 11 μC/cm² of uncancelled charge."}, {"member": "tetragonal (P4₂/nmc), (101)", "r²SCAN+rVV10": 1.509, "r²SCAN": 1.277, "PBEsol": 1.216, "LDA": 1.44, "one-shot HSE06": 1.178}], "agreement": {"margin": 0.02, "all methods": {"on_each_member's_sign": {"agree": 4, "disagree": 0}, "on_each_pair's_order": {"agree": 5, "disagree": 0, "too_close_to_tell": 1}}, "r²SCAN against r²SCAN+rVV10": {"on_each_member's_sign": {"agree": 4, "disagree": 0}, "on_each_pair's_order": {"agree": 5, "disagree": 0, "too_close_to_tell": 1}, "mean_difference": -0.228, "mean_absolute_difference_as_percent_of_the_mean_size": 14.8, "mean_absolute_difference_in_changes_between_members_as_percent_of_their_mean_size": 8.5}, "PBEsol against r²SCAN+rVV10": {"on_each_member's_sign": {"agree": 4, "disagree": 0}, "on_each_pair's_order": {"agree": 6, "disagree": 0}, "mean_difference": -0.303, "mean_absolute_difference_as_percent_of_the_mean_size": 19.6, "mean_absolute_difference_in_changes_between_members_as_percent_of_their_mean_size": 8.5}, "LDA against r²SCAN+rVV10": {"on_each_member's_sign": {"agree": 4, "disagree": 0}, "on_each_pair's_order": {"agree": 6, "disagree": 0}, "mean_difference": -0.0815, "mean_absolute_difference_as_percent_of_the_mean_size": 5.3, "mean_absolute_difference_in_changes_between_members_as_percent_of_their_mean_size": 20.4}, "one-shot HSE06 against r²SCAN+rVV10": {"on_each_member's_sign": {"agree": 4, "disagree": 0}, "on_each_pair's_order": {"agree": 5, "disagree": 0, "too_close_to_tell": 1}, "mean_difference": -0.34, "mean_absolute_difference_as_percent_of_the_mean_size": 21.9, "mean_absolute_difference_in_changes_between_members_as_percent_of_their_mean_size": 10.2}}}, {"quantity": "the film's energy over the compound's usual crystal, in meV per cation", "methods_and_checks": ["Single points, in VASP unless another code is named, on r²SCAN+rVV10 structures that the learned potential PET-MAD searched, at 0 K with static nuclei. One-shot HSE06 is HSE06's energy and levels on r²SCAN+rVV10's orbitals, without self-consistency. r²SCAN+rVV10's bare surface energies, as means over Wulff shapes, against 17 measured on oxides, nearly all by calorimetry on powders: 28% off on average (our mark is 25%), and 7 are too large in size; the changes between them are 79% off (mark 50%), and 37 of 49 go the right way. This missed our marks. The measurements disagree too: monoclinic ZrO2 has 3.45 J/m² by its heat of solution (Radha et al., 2009), and 1.93 by that of adsorbing water (Drazin and Castro, 2015). r²SCAN+rVV10's shifts of the outer atoms, against 18 from diffraction on TiO2, Al2O3, MgO and ZnO: 64% off on average (our mark is 40%), and 12 are too large in size; 16 of 18 have the right sign. This missed our marks. A search with twice the effort, from another seed, found a lower form, by over 0.02 J/m², in 0 of 40 bare films that keep their phase. The largest gain was 0.00 J/m², or 0% of their mean surface energy. The records give the forms so found, but a film with no such start may have missed as much."], "members": [{"member": "monoclinic (P2₁/c), (-111)", "r²SCAN+rVV10": 245.0, "r²SCAN": 204.9, "PBEsol": 193.0, "LDA": 229.8, "one-shot HSE06": 185.3}, {"member": "monoclinic (P2₁/c), (111)", "r²SCAN+rVV10": 314.2, "r²SCAN": 269.2, "PBEsol": 256.0, "LDA": 302.3, "one-shot HSE06": 247.2}, {"member": "non-polar orthorhombic (Pbcn), (111)", "note": "A film that we count as having left this phase is 0.50 J/m² lower in r²SCAN+rVV10. A triplet of the film was tried, and didn't converge. Any faces with which it leaves its phase are passed over, so its faces needn't be those that it has at other thicknesses.", "r²SCAN+rVV10": 436.6, "r²SCAN": 371.7, "PBEsol": 391.7, "LDA": 478.8, "one-shot HSE06": 324.5}, {"member": "polar orthorhombic (Pca2₁), (111)", "note": "Its faces have over 11 μC/cm² of uncancelled charge.", "r²SCAN+rVV10": 349.7, "r²SCAN": 320.2, "PBEsol": 310.0, "LDA": 341.5, "one-shot HSE06": 309.4}, {"member": "tetragonal (P4₂/nmc), (101)", "r²SCAN+rVV10": 360.2, "r²SCAN": 338.8, "PBEsol": 320.6, "LDA": 337.9, "one-shot HSE06": 333.0}], "agreement": {"margin": 3.0, "all methods": {"on_each_member's_sign": {"agree": 5, "disagree": 0}, "on_each_pair's_order": {"agree": 8, "disagree": 2}}, "r²SCAN against r²SCAN+rVV10": {"on_each_member's_sign": {"agree": 5, "disagree": 0}, "on_each_pair's_order": {"agree": 10, "disagree": 0}, "mean_difference": -40.2, "mean_absolute_difference_as_percent_of_the_mean_size": 11.8, "mean_absolute_difference_in_changes_between_members_as_percent_of_their_mean_size": 23.9}, "PBEsol against r²SCAN+rVV10": {"on_each_member's_sign": {"agree": 5, "disagree": 0}, "on_each_pair's_order": {"agree": 10, "disagree": 0}, "mean_difference": -46.9, "mean_absolute_difference_as_percent_of_the_mean_size": 13.7, "mean_absolute_difference_in_changes_between_members_as_percent_of_their_mean_size": 11.5}, "LDA against r²SCAN+rVV10": {"on_each_member's_sign": {"agree": 5, "disagree": 0}, "on_each_pair's_order": {"agree": 9, "disagree": 1}, "mean_difference": -3.08, "mean_absolute_difference_as_percent_of_the_mean_size": 5.9, "mean_absolute_difference_in_changes_between_members_as_percent_of_their_mean_size": 31.7}, "one-shot HSE06 against r²SCAN+rVV10": {"on_each_member's_sign": {"agree": 5, "disagree": 0}, "on_each_pair's_order": {"agree": 9, "disagree": 1}, "mean_difference": -61.3, "mean_absolute_difference_as_percent_of_the_mean_size": 18.0, "mean_absolute_difference_in_changes_between_members_as_percent_of_their_mean_size": 45.8}}}, {"quantity": "the film's gap, in eV", "methods_and_checks": ["Single points, in VASP unless another code is named, on r²SCAN+rVV10 structures that the learned potential PET-MAD searched, at 0 K with static nuclei. One-shot HSE06 is HSE06's energy and levels on r²SCAN+rVV10's orbitals, without self-consistency. The crystals' ionisation energies in HSE06, one-shot or self-consistent, against 9 from photoemission on oxides and GaN: 7% off on average (our mark is 10%), and 3 are too large in size; the changes between them are 71% off (mark 50%), and 24 of 27 go the right way. This missed our marks. A search with twice the effort, from another seed, found a lower form, by over 0.02 J/m², in 0 of 40 bare films that keep their phase. The largest gain was 0.00 J/m², or 0% of their mean surface energy. The records give the forms so found, but a film with no such start may have missed as much. One-shot gaps are wider than self-consistent ones by 10% in TiO2, 32% in CeO2, and within 5% of them in our other compounds that had both."], "members": [{"member": "monoclinic (P2₁/c), (-111)", "r²SCAN+rVV10": 3.9, "one-shot HSE06": 5.1}, {"member": "monoclinic (P2₁/c), (111)", "r²SCAN+rVV10": 4.16, "one-shot HSE06": 5.36}, {"member": "non-polar orthorhombic (Pbcn), (111)", "note": "A film that we count as having left this phase is 0.50 J/m² lower in r²SCAN+rVV10. A triplet of the film was tried, and didn't converge. Any faces with which it leaves its phase are passed over, so its faces needn't be those that it has at other thicknesses.", "r²SCAN+rVV10": 4.15, "one-shot HSE06": 5.36}, {"member": "polar orthorhombic (Pca2₁), (111)", "note": "Its faces have over 11 μC/cm² of uncancelled charge.", "r²SCAN+rVV10": 1.6, "one-shot HSE06": 2.81}, {"member": "tetragonal (P4₂/nmc), (101)", "r²SCAN+rVV10": 4.36, "one-shot HSE06": 5.62}], "agreement": {"margin": 0.05, "one-shot HSE06 against r²SCAN+rVV10": {"on_each_member's_sign": {"agree": 5, "disagree": 0}, "on_each_pair's_order": {"agree": 9, "disagree": 0, "too_close_to_tell": 1}, "mean_difference": 1.22, "mean_absolute_difference_as_percent_of_the_mean_size": 33.5, "mean_absolute_difference_in_changes_between_members_as_percent_of_their_mean_size": 2.2}}}, {"quantity": "the crystal's ionisation energy through the film's faces, as their mean, in eV", "methods_and_checks": ["Single points, in VASP unless another code is named, on r²SCAN+rVV10 structures that the learned potential PET-MAD searched, at 0 K with static nuclei. One-shot HSE06 is HSE06's energy and levels on r²SCAN+rVV10's orbitals, without self-consistency. The crystals' ionisation energies in HSE06, one-shot or self-consistent, against 9 from photoemission on oxides and GaN: 7% off on average (our mark is 10%), and 3 are too large in size; the changes between them are 71% off (mark 50%), and 24 of 27 go the right way. This missed our marks. A search with twice the effort, from another seed, found a lower form, by over 0.02 J/m², in 0 of 40 bare films that keep their phase. The largest gain was 0.00 J/m², or 0% of their mean surface energy. The records give the forms so found, but a film with no such start may have missed as much. One-shot gaps are wider than self-consistent ones by 10% in TiO2, 32% in CeO2, and within 5% of them in our other compounds that had both."], "members": [{"member": "monoclinic (P2₁/c), (-111)", "r²SCAN+rVV10": 7.22, "one-shot HSE06": 7.95}, {"member": "monoclinic (P2₁/c), (111)", "r²SCAN+rVV10": 7.31, "one-shot HSE06": 8.04}, {"member": "non-polar orthorhombic (Pbcn), (111)", "note": "A film that we count as having left this phase is 0.50 J/m² lower in r²SCAN+rVV10. A triplet of the film was tried, and didn't converge. Any faces with which it leaves its phase are passed over, so its faces needn't be those that it has at other thicknesses.", "r²SCAN+rVV10": 7.74, "one-shot HSE06": 8.49}, {"member": "polar orthorhombic (Pca2₁), (111)", "note": "Its faces have over 11 μC/cm² of uncancelled charge."}, {"member": "tetragonal (P4₂/nmc), (101)", "r²SCAN+rVV10": 7.62, "one-shot HSE06": 8.32}], "agreement": {"margin": 0.05, "one-shot HSE06 against r²SCAN+rVV10": {"on_each_member's_sign": {"agree": 4, "disagree": 0}, "on_each_pair's_order": {"agree": 6, "disagree": 0}, "mean_difference": 0.728, "mean_absolute_difference_as_percent_of_the_mean_size": 9.7, "mean_absolute_difference_in_changes_between_members_as_percent_of_their_mean_size": 8.0}}}, {"quantity": "the mean surface stress, in N/m", "methods_and_checks": ["Single points, in VASP unless another code is named, on r²SCAN+rVV10 structures that the learned potential PET-MAD searched, at 0 K with static nuclei. One-shot HSE06 is HSE06's energy and levels on r²SCAN+rVV10's orbitals, without self-consistency. It hasn't been checked against measurements. A search with twice the effort, from another seed, found a lower form, by over 0.02 J/m², in 0 of 40 bare films that keep their phase. The largest gain was 0.00 J/m², or 0% of their mean surface energy. The records give the forms so found, but a film with no such start may have missed as much."], "members": [{"member": "monoclinic (P2₁/c), (-111)", "r²SCAN+rVV10": 3.02}, {"member": "monoclinic (P2₁/c), (111)", "r²SCAN+rVV10": 3.32}, {"member": "non-polar orthorhombic (Pbcn), (111)", "note": "A film that we count as having left this phase is 0.50 J/m² lower in r²SCAN+rVV10. A triplet of the film was tried, and didn't converge. Any faces with which it leaves its phase are passed over, so its faces needn't be those that it has at other thicknesses.", "r²SCAN+rVV10": 1.81}, {"member": "polar orthorhombic (Pca2₁), (111)", "note": "Its faces have over 11 μC/cm² of uncancelled charge."}, {"member": "tetragonal (P4₂/nmc), (101)", "r²SCAN+rVV10": 5.21}]}]}